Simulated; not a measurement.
{"formula": "NiRuIr", "space_group": "Imm2", "property": "Mössbauer parameters", "of": {"nucleus": "99Ru"}, "method": {"name": "r²SCAN", "program": "dft", "known_error": "In our tests its isomer shifts missed 11 measured ones by 0.06 mm/s on average, of a range of 1.9."}, "notes": ["The parameters are for atoms at rest. Velocities are for the γ ray of 89.4 keV. The coupling is eQVzz, for the excited level's tabulated quadrupole moment Q of +231 mb (Stone, IAEA, INDC(NDS)-0833, 2021).", "The isomer shift is against Ru metal, from the density at the nucleus by a straight line that is fitted to the measured shifts of 11 sites. Four of those are complex ions, which we calculated in salts of our own choice. We haven't compared this nucleus's calculated couplings with measured ones.", "Spin–orbit coupling is left out, which can move the gradients at and beside Ir. In our tests it moved some heavy elements' by next to nothing, and Bi's in Bi₂Se₃ by over half."], "values": {"sites": {"Ru": {"isomer_shift_mm_per_s": -0.05, "quadrupole_coupling_mm_per_s": -0.17, "Vzz_1e21_V_per_m2": -2.14, "asymmetry": 0.61, "Vzz_axis": "along a (towards a neighbouring Ru)"}}}, "structure": {"cell": {"a": 2.683, "b": 3.661, "c": 7.805}, "sites": [["Ni", "2a", 0, 0, 0], ["Ru", "2a", 0, 0, 0.3351], ["Ir", "2a", 0, 0, 0.6667]], "relaxed_in": "r²SCAN", "starting_structure": "a calculated one from the Alexandria database"}, "ground_state": {"method": "r²SCAN", "program": "dft", "energy_above_hull_meV_per_atom": 28, "magnetic_order": "none"}, "notes_on_the_results": {"notes": ["By Löwdin's projections, Ru's d orbitals hold 7.25 electrons, and dxy + dx²−y² − (dxz + dyz)/2 − dz² is −0.04, with z along the axis of Vzz. These counts move charge from anions to cations, so they compare only between sites with like neighbours, and to about 0.03 electron. A positive imbalance makes Vzz more positive, but uneven p orbitals, which aren't counted, often outweigh it."]}, "run_times": {"this_property": ["r²SCAN single point with electric field gradients (3 atoms, 30,375 k-points): 73 s on 16 vCPUs (Intel Xeon).", "r²SCAN single point with electric field gradients (3 atoms, 10,368 k-points): 65 s on 4 vCPUs (AMD EPYC).", "r²SCAN single point (3 atoms, 6,000 k-points): 53 s on 4 vCPUs (AMD EPYC).", "Together these used 27 vCPU-minutes."]}}